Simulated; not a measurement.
{"formula": "NbNiAl", "space_group": "Amm2", "property": "magnetic ground state among collinear orders", "method": {"name": "r²SCAN", "program": "dft", "known_error": "On metals of V to Ni other than oxides and halides in our tests, it told rightly whether a magnet has a net moment or is an antiferromagnet in 82 of 96, made strong magnets' net moments 14% too large on average, and gave moments to 13 of 22 that have no magnetic order. Its competing phases and elements may have used any of our builds. Put on one zero, their energies agreed within 0.13 meV per atom in nine of ten, but about one magnetic run in fifty ended in another state."}, "notes": ["The moments are spins alone, and a site's is that within a sphere whose radius is about 0.4 of its atom's shortest bond.", "A label such as Nb1 counts that element's sites, in the structure's order.", "The polarisation is averaged over about 0.1 eV.", "Moments that are too large can reverse the polarisation's sign, as they do in iron.", "In our tests r²SCAN made most magnetic metals' net moments too large, a few by over half. A weak moment can be several times too large, and even a large one may not be real."], "caution": "Some of these results are doubtful; see the notes after them.", "structure": {"cell": {"a": 7.988, "b": 5.02, "c": 8.422}, "sites": [["Nb", "4c", 0.1769, 0, 0], ["Nb", "4c", 0.3038, 0, 0.3271], ["Ni", "2a", 0, 0, 0.4923], ["Ni", "2b", 0.5, 0, 0.822], ["Ni", "4d", 0, 0.2408, 0.2487], ["Al", "4c", 0.2376, 0, 0.6697], ["Al", "4e", 0.5, 0.2426, 0.068]], "relaxed_in": "r²SCAN", "starting_structure": "a calculated one from the Materials Project"}, "values": {"magnetic_order": "ferromagnetic", "kind_of_order_is_decided_in_this_method": false, "net_moment_μB_per_formula_unit": 0.65, "magnetisation_T": 0.18, "site_moments_μB": {"Nb1": 0.43, "Nb2": 0.09, "Ni1": 0.34, "Ni2": 0.1, "Ni3": 0.45}, "spin_polarisation_at_fermi_level_percent": 0, "list_of_orders": [{"order": "parallel spins", "energy_meV_per_magnetic_atom": 0}, {"order": "spins opposed in none of the Ni1–Ni3 pairs at 2.38 Å, none at 2.52 Å, none of the Nb1–Ni3 pairs at 2.80 Å and all of the Nb1–Nb1 pairs at 5.16 Å", "energy_meV_per_magnetic_atom": 0.4}, {"order": "spins opposed in none of the Ni1–Ni3 pairs at 2.38 Å, all at 2.52 Å, all of the Nb1–Ni3 pairs at 2.80 Å and none of the Nb1–Nb1 pairs at 5.16 Å (0.3 μB on Nb and 0.2 μB on Ni)", "energy_meV_per_magnetic_atom": 7.5}, {"order": "spins opposed in all of the Ni1–Ni3 pairs at 2.38 Å, none at 2.52 Å, none of the Nb1–Ni3 pairs at 2.80 Å and all of the Nb1–Nb1 pairs at 5.16 Å (0.3 μB on Nb and 0.2 μB on only 2/3 of the Ni)", "energy_meV_per_magnetic_atom": 7.8}]}, "ground_state": {"method": "r²SCAN", "program": "dft", "energy_above_hull_meV_per_atom": 32}, "notes_on_the_results": {"notes": ["By their coarse meshes of k-points, the list's energies can be several meV off.", "The crystal lies 32 meV per atom above another structure of this formula, one from Alexandria in space group Imma.", "The magnetic order is undecided, since the lowest states are too close to rank with confidence. One of them has opposed spins and no net moment, and the values are for another. DFT often gives a metal weak moments that the real one lacks, so this one's may not be real.", "This is the lowest state found from 23 collinear starts. The list's distances and energies, per magnetic atom, are from rougher runs with fewer k-points, on the structure relaxed from parallel spins. With the full k-points, and relaxed only where that promised a gain, the best other state lies 0.3 meV per magnetic atom higher. The list leaves out further states, from +8.4 up. The atoms that count as magnetic here are half of the Nb and 3/4 of the Ni."]}}